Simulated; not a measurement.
{"formula": "BiFe(SeO3)3", "space_group": "P2_12_12_1", "property": "Bader charges", "method": {"name": "r²SCAN+U (U = 2.5 eV on Fe), with Bader's analysis of the density", "program": "our DFT code", "known_error": "In our tests on over 100 crystals, our DFT code's and VASP's mean charges of an element differed by 0.01 e in the median, and by about 0.3 e at most, in perchlorates, where our DFT code's match a calculation with all the electrons."}, "notes": ["A Bader charge is not an oxidation state: in a salt it's usually smaller, and in an alloy it also counts how the atoms share the space.", "Our own script averages the atoms' charges, and gives any maximum of the density on a bond between two like atoms of a non-metal or metalloid to those atoms.", "The values leave out spin–orbit coupling.", "The remaining notes are on the crystal's structure and ground state.", "In our tests on oxides, the gap in r²SCAN with a U missed measured ones by 0.5 eV on average, and was about as often too wide as too narrow.", "r²SCAN+U can choose the wrong magnetic order, or give one to a crystal that really has none."], "values": {"mean_charges_e": {"Bi": 2.09, "Fe": 2.0, "Se": 2.1, "O": -1.16}, "mean_basin_volumes_Å3": {"Bi": 18.8, "Fe": 7.6, "Se": 16.5, "O": 15.2}}, "structure": {"cell": {"a": 7.634, "b": 8.765, "c": 12.76}, "sites": [["Bi", "4a", 0.2158, 0.2091, 0.4701], ["Fe", "4a", 0.2473, 0.7758, 0.6705], ["Se", "4a", 0.0649, 0.4488, 0.6754], ["Se", "4a", 0.0748, 0.9014, 0.2226], ["Se", "4a", 0.0912, 0.4091, 0.9567], ["O", "4a", 0.0355, 0.6393, 0.6703], ["O", "4a", 0.0462, 0.3974, 0.5445], ["O", "4a", 0.0572, 0.0754, 0.1657], ["O", "4a", 0.0839, 0.6066, 0.9559], ["O", "4a", 0.1228, 0.3787, 0.0859], ["O", "4a", 0.1304, 0.8898, 0.5526], ["O", "4a", 0.1369, 0.338, 0.2973], ["O", "4a", 0.144, 0.8976, 0.7904], ["O", "4a", 0.1786, 0.7918, 0.1314]], "relaxed_in": "r²SCAN+U (U = 2.5 eV on Fe)", "starting_structure": "a calculated one from the Materials Project"}, "ground_state": {"method": "r²SCAN+U", "program": "our DFT code", "energy_above_hull_meV_per_atom": 0, "magnetic_order": "antiferromagnetic"}, "run_times": {"this_property": ["Our DFT code, r²SCAN+U single point with Bader charges (56 atoms, 48 k-points, spin-polarised): 5.8 min on 16 vCPUs (AMD EPYC)."]}}